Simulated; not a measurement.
{"formula": "ZrPd7Sn2", "space_group": "I4/mmm", "property": "relaxed structure and formation energy", "method": {"name": "r²SCAN", "program": "dft", "known_error": "On alloys and other crystals with few anions or none in our tests, it missed measured formation enthalpies by 0.05 eV per atom and volumes by 1.5% on average. Its competing phases and elements may have used any of our builds. Put on one zero, their energies agreed within 0.13 meV per atom in nine of ten, but about one magnetic run in fifty ended in another state."}, "notes": ["A learned potential took the relaxation's first steps, and DFT finished it. No distortion of lower symmetry was looked for, except any that an order of spins or orbitals brings, so the crystal may be unstable against one.", "The values with spin–orbit coupling rest on a further run, with no atom moved. All the others leave it out.", "The hull is built from a list of measured and predicted phases of these elements, in the same method. Most of those were relaxed by a learned potential and then loosely by DFT, which in a few left the potential's cell as it was.", "In our tests the cohesive energies of 22 transition metals missed by 0.4 eV per atom on average, and a compound carries its elements' errors in proportion.", "The states at the Fermi level are averaged over about 0.1 eV.", "A label such as Pd1 counts that element's sites, in the structure's order.", "The formation energy is relative to ω-Zr (lower in r²SCAN than its usual form), fcc Pd (ferromagnetic in r²SCAN, unlike the real metal; the moments lower that metal by about 10 meV per Pd atom) and grey Sn.", "Our list of phases has no other structure of this formula, so none was compared.", "r²SCAN puts grey tin, the reference for Sn, about 0.1 eV per atom too far below white tin, the metal (against the real difference in Mehl et al., arXiv:2010.07168). So a metal's formation energy can be about 0.1 eV too high for each Sn atom, as our fit to measured intermetallics also finds, with a wide scatter. That changes its energy above the hull only where elemental Sn is a competing phase."], "values": {"formation_energy_eV_per_atom": -0.589, "energy_above_hull_meV_per_atom": 67, "cohesive_energy_eV_per_atom": 4.68, "band_gap_eV": 0.0, "states_at_fermi_level_per_eV_per_atom": 0.3, "unenhanced_sommerfeld_coefficient_mJ_per_K2_per_mol_of_atoms": 0.7, "density_g_per_cm3": 9.95, "volume_Å3_per_atom": 17.92, "magnetic_order": "none", "formation_energy_with_spin_orbit_eV_per_atom": -0.583, "band_gap_with_spin_orbit_eV": 0.0, "states_at_fermi_level_with_spin_orbit_per_eV_per_atom": 0.3, "dimensions_of_bonding": 3, "is_polar": false, "nearest_neighbours_Å": {"Pd–Sn": 2.68, "Pd–Pd": 2.81, "Zr–Pd": 2.81}, "neighbours": {"Zr": "12 Pd (8 at 2.81 and 4 at 2.85 Å) [cuboctahedron]", "Pd1": "8 Pd at 2.81 Å and 4 Zr at 2.85 Å [cuboctahedron]", "Pd2": "4 Sn at 2.68 Å and 4 Pd at 2.85 Å", "Pd3": "2 Sn at 2.70 Å, 2 Zr at 2.81 Å and 6 Pd (2 at 2.81 and 4 at 2.85 Å)", "Sn": "8 Pd (4 at 2.68 and 4 at 2.70 Å) [distorted cube]"}, "lowest_mixture_of_other_formulas": [{"formula": "Pd2Sn", "space_group": "Pnma", "share_of_atoms": 0.6, "formation_energy_eV_per_atom": -0.528, "structure_is_from": "the Materials Project"}, {"formula": "ZrPd3", "space_group": "P6_3/mmc", "share_of_atoms": 0.4, "formation_energy_eV_per_atom": -0.847, "structure_is_from": "the Materials Project"}], "energy_above_that_mixture_meV_per_atom": 67}, "structure": {"cell": {"a": 4.028, "c": 22.095}, "sites": [["Zr", "2a", 0, 0, 0], ["Pd", "2b", 0, 0, 0.5], ["Pd", "4d", 0, 0.5, 0.25], ["Pd", "8g", 0, 0.5, 0.0889], ["Sn", "4e", 0, 0, 0.3298]], "relaxed_in": "r²SCAN", "before_relaxation": {"source": "a calculated one from the Alexandria database", "space_group": "I4/mmm", "cell": {"a": 4.049, "c": 22.476}, "sites": [["Zr", "2a", 0, 0, 0], ["Pd", "2b", 0, 0, 0.5], ["Pd", "4d", 0, 0.5, 0.25], ["Pd", "8g", 0, 0.5, 0.0887], ["Sn", "4e", 0, 0, 0.3302]]}}, "notes_on_the_results": {"notes": ["No lower state came from starting with parallel spins.", "Its electrons could fill whole bands, but these overlap the next by at least 1.70 eV."]}, "run_times": {"relaxation_and_ground_state": ["The learned potential PET-MAD, first guess at the structure, which DFT may not use (10 atoms): 11 s on 4 vCPUs (AMD EPYC).", "r²SCAN single point, 5 runs (10 atoms): from 11 s (49 k-points, spin-polarised) to 21 s (576 k-points) on 4 vCPUs (AMD EPYC), summing to 76 s.", "r²SCAN relaxation (10 atoms, 243 k-points, 5 steps): 8 s on 16 vCPUs (AMD EPYC).", "r²SCAN single point with band energies (10 atoms, 256 k-points, bands at 119 k-points): 8 s on 16 vCPUs (Intel Xeon).", "r²SCAN single point with density of states (10 atoms, 147 k-points, 1,176-point k-mesh for the density of states): 23 s on 4 vCPUs (AMD EPYC).", "r²SCAN+SOC single point with density of states (10 atoms, 147 k-points, 1,176-point k-mesh for the density of states): 63 s on 16 vCPUs (Intel Xeon).", "Together these used 28 vCPU-minutes."]}}